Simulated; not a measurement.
{"formula": "CuZn2AlS4", "space_group": "I-42m", "property": "quasiparticle band gap", "method": {"name": "G₀W₀ from r²SCAN with the DFT code's correction for the incomplete basis, without phonons or spin–orbit coupling, but for the values that name the coupling", "program": "The DFT code, with the basis correction from", "known_error": "In our tests on 40 compounds of Cu, G₀W₀ from r²SCAN with the basis correction and the self-energy's diagonal alone missed 26 measured band gaps by 0.3 eV on average (by 14% in the median) and by 0.8 at worst, and was too wide in 6 and too narrow in 20. It lay from 0.19 eV below to 0.78 eV above the 14 measured optical gaps, which excitons can lower, and differed from them by 7% in the median. Spin–orbit coupling was included in those tests."}, "notes": ["For the gap with spin–orbit coupling, each band edge is moved as the coupling moves it in r²SCAN.", "Excitons absorb light below this gap: by some tens of meV in a covalent semiconductor, by up to several tenths of an eV in an oxide, and by 1 to 4 eV where molecular ions or separate groups, such as NO₂⁻ or VO₄³⁻, hold them."], "values": {"band_gap_eV": 3.31, "gap_type": "direct", "valence_top_at": "Γ", "conduction_bottom_at": "Γ", "least_direct_gap_eV": 3.31, "numerical_error_eV": 0.25, "quasiparticle_weight_at_valence_top": 0.73, "quasiparticle_weight_at_conduction_bottom": 0.81, "gap_between_the_same_states_in_r²SCAN_eV": 2.19, "gap_between_the_same_states_with_bare_exchange_eV": 12.0, "band_gap_with_spin_orbit_eV": 3.3, "least_direct_gap_with_spin_orbit_eV": 3.3}, "structure": {"cell": {"a": 5.343, "c": 10.63}, "sites": [["Cu", "2a", 0, 0, 0], ["Zn", "4d", 0, 0.5, 0.25], ["Al", "2b", 0, 0, 0.5], ["S", "8i", 0.2463, 0.2463, 0.3786]], "relaxed_in": "r²SCAN", "starting_structure": "a calculated one, made by putting other elements into a structure from the Materials Project or the Crystallography Open Database and relaxing it with the learned potential PET-OMat"}, "ground_state": {"method": "r²SCAN", "program": "dft", "energy_above_hull_meV_per_atom": 1, "band_gap_eV": 2.19, "magnetic_order": "none"}, "notes_on_the_results": {"notes": ["On 32 k-points, with the screening and the empty bands cut off at 100 eV, G₀W₀'s gap is an unconverged 2.81 eV between the final edge states. Extrapolating the mesh, from 16 and 32 points, changes that by +0.05 eV. The DFT code's own correction for the incomplete basis, taken from two further runs on that finer mesh, one without it and one with it and with the program's own choice of bands and screening cutoff, changes it by +0.45 eV. The numerical error is about ±0.25 eV, mostly from the basis. The basis's share of that error isn't measured for this crystal, but is taken as 40% of the correction, and at least 0.25 eV.", "The compact d levels of Cu and Zn converge very slowly with the basis in GW, so where they form a band edge, the gap rests on the DFT code's correction for that basis, and may be off by a few tenths of an eV. Its accuracy isn't established for Zn, where the error may be larger.", "Spin–orbit coupling changes r²SCAN's gap by under 0.02 eV.", "As is usual, this G₀W₀ takes only the self-energy's diagonal, and linearises the quasiparticle equation. The weights Z are from the runs without the basis correction.", "The DFT code gives the quasiparticle levels and their correction for the basis, and our own scripts extrapolate them in k-points and interpolate them onto a denser mesh of k-points."]}, "run_times": {"this_property": ["G₀W₀@r²SCAN quasiparticle energies with their ground state, 2 runs (8 atoms, 380 bands, 100 eV screening cutoff): 13 s (16 k-points) and 26 s (32 k-points) on 4 vCPUs (AMD EPYC).", "r²SCAN single point with band energies (8 atoms, 75 k-points, bands at 6 k-points): 7 s on 4 vCPUs (AMD EPYC).", "G₀W₀@r²SCAN quasiparticle energies without the basis correction, with their ground state (8 atoms, 32 k-points, 380 bands, 100 eV screening cutoff): 17 s on 4 vCPUs (AMD EPYC).", "G₀W₀@r²SCAN quasiparticle energies with the basis correction, with their ground state (8 atoms, 32 k-points, 242 bands, 101 eV screening cutoff): 16 s on 4 vCPUs (AMD EPYC).", "r²SCAN+SOC single point with band energies (8 atoms, 75 k-points, with a search for the band edges over many further k-points): 12 s on 16 vCPUs (AMD EPYC).", "Together these used 8.5 vCPU-minutes."]}}